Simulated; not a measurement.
{"material": "amorphous GeO₂", "defect": "C in place of Ge", "method": "These results are calculated by density functional theory, in the hybrid HSE06 unless a key names another functional. The film is modelled by 6 periodic cells, with no surface, which were chosen from 11 for a low energy and a wide gap. First the learned potential PET-MAD-S 1.6 quenched them from the melt at about 60 K/ps, with springs to keep hot anions from pairing. r²SCAN then aged each by keeping whichever of over 100 local disturbances lowered it, and r²SCAN+rVV10 relaxed it to zero stress. Plain r²SCAN then relaxed its atoms once more. Each site is a random Ge atom of a cell. The film only relaxes about the defect, and isn't melted or annealed with it, so an impurity that was there during growth may be bonded otherwise. Our plane-wave PAW DFT code relaxed each charge at fixed volume and spin, first in r²SCAN (500 eV) from distorted starts and from the neighbouring charges' structures, and then in HSE06 (450 eV) from the best of those, at the k-point (¼, ¼, ¼), with Γ too for the band edges. Spin–orbit coupling and zero-point motion are left out. Charged cells have Kumagai and Oba's correction, and vertical levels that of Gake et al., both in our own code, with the film's dielectric constants from perturbation theory in r²SCAN, at Γ in one to three of its cells.", "known_error": "In our tests, mostly on vacancies, H and main-group guests in oxides and nitrides, a site's thermodynamic level in HSE06 moved by 0.05 eV in VASP at the same structures (root mean square), by 0.2 in a cell four times as large, and by 0.2 with 60% more starts, which moved a mean of six sites by 0.1. Most hardly moved, and a few by 1 eV or more. Those starts moved HSE06's vertical levels by 0.4 eV, and formation energies in both HSE06 and r²SCAN by 0.2, apart from two sites in Si₃N₄. Where we compared them, HSE06's gaps of such cells lay from about 1.5 eV under measured ones (SiO₂ and AlN) to about 1 over (Nb₂O₅), so whether a level near an edge is in a real film's gap isn't settled.", "check_against_measurements": "In HSE06, eleven vertical levels in amorphous oxides were 0.9 eV from measured absorption, photoemission and detrapping energies (root mean square), which misses our bar of 0.6, though an absorption also has the attraction that these leave out. The error in a change was 1.2 eV, against 2.1 for predicting none. HSE06's thermodynamic levels in two silicate glasses failed against redox potentials in melts: under 80% of pairs were in order, and changes were worse than predicting none. A melt compensates each charge and these cells don't, and the errors follow the defect's charge, by about 1 eV for each unit.", "definitions": "A level is the Fermi level at which two relaxed charges are equal in energy, whatever barrier lies between them. A vertical level keeps the atoms of its first charge, and has no attraction between electron and hole. Each method's edges are its own highest filled and lowest empty levels of the same cell with nothing added. They can be tail states, and they and the film's own traps can lie on the miscoordinated atoms that a fast quench leaves. U is the level at which a charge gains an electron less that at which it loses one. It is given only at sites where every carrier is on or beside the defect, and the spin on the C changes in both steps with no bond between anions made or broken, so its mean needn't be the difference of the mean levels. A carrier counts as spread if under about half of it lies in a sphere of 15 atoms' volume. So small a cell can't hold a shallow, hydrogen-like state. A state with no unpaired electron is spin-restricted. Each method has its own state of each charge, which is the lowest that it found, except that one with a spread carrier has to be 0.7 eV lower to count, and one with a carrier trapped elsewhere 0.5 eV. Charges that weren't tried can be lower, as the film itself can trap further carriers. A bond is any contact within 0.45 Å of the covalent radii's sum that no third atom bridges at over 80°. Formation energies have the Fermi level at the method's own valence edge, and exchange atoms with graphite and Ge. They leave out what the glass itself gained, where undoing the defect shows a gain. If the C held all the change, its formal valence would be the charge plus 4. An atom's spin or share is that in its Voronoi cell.", "charges_tried": ["+1", "0", "−1", "−2"], "site": "2 of 6", "place_angstrom": [5.19, 11.58, 1.57], "bonds_of_the_Ge_that_was_there_in_r2scan": "O at 1.74, O at 1.74, O at 1.74, O at 1.74 Å", "the_host_cells_atoms_by_number_of_bonds_in_r2scan": {"Ge": {"4": 36}, "O": {"2": 72}}, "structure_before_relaxing_made_from_the_r2scan_host": {"lattice_angstrom": [[11.994, -0.055, -0.457], [-0.064, 13.009, -0.021], [-0.457, 0.013, 11.754]], "positions_angstrom": {"Ge1": [7.3, 2.34, 7.74], "Ge2": [1.09, 11.44, 0.11], "Ge3": [5.47, 3.15, 1.85], "Ge4": [3.83, 7.28, 7.82], "Ge5": [9.53, 8.63, 2.75], "Ge6": [8.11, 8.25, 7.25], "Ge7": [3.83, 7.45, 4.79], "Ge8": [6.72, 4.62, 4.1], "Ge9": [0.98, 6.2, 7.11], "Ge10": [3.81, 0.71, 3.23], "Ge11": [1.48, 1.6, 10.77], "Ge12": [1.47, 12.85, 5.11], "Ge13": [7.43, 9.04, 10.18], "Ge14": [3.12, 9.73, 11.31], "Ge15": [3.67, 4.79, 3.41], "Ge16": [11.74, 3.31, 0.39], "Ge17": [9.01, 2.86, 5.45], "Ge18": [10.55, 12.72, -0.31], "Ge19": [7.4, 6.18, 11.47], "Ge20": [8.37, 11.04, 0.94], "Ge21": [4.8, 7.33, 10.65], "Ge22": [1.98, 1.33, 7.74], "Ge23": [4.63, 1.23, 11.28], "Ge24": [10.37, 5.74, 1.64], "Ge25": [10.98, 8.35, 5.73], "Ge26": [3.99, 10.48, 8.29], "Ge27": [5.05, 0.28, 8.36], "Ge28": [9.55, 2.2, 9.81], "Ge29": [11.16, 3.31, 3.51], "Ge30": [7.72, 5.34, 8.5], "Ge31": [1.89, 3.65, 5.6], "Ge32": [1.78, 9.92, 6.02], "Ge33": [0.87, 13.34, 2.28], "Ge34": [10.55, 4.41, 7.74], "Ge35": [6.94, 7.78, 4.35], "O36": [7.86, 2.24, 9.4], "O37": [2.5, 1.13, 2.12], "O38": [5.7, 6.48, 11.89], "O39": [-1.41, 2.97, 9.07], "O40": [10.24, 8.97, 4.3], "O41": [6.8, 4.12, 2.42], "O42": [7.4, 3.29, 4.96], "O43": [4.49, 12.12, 3.08], "O44": [7.03, 4.07, 7.52], "O45": [4.67, 12.85, 0.51], "O46": [6.0, 2.44, 0.37], "O47": [1.86, 9.96, -0.32], "O48": [9.89, 4.22, 6.12], "O49": [8.22, 7.65, 10.91], "O50": [9.85, 2.27, 4.05], "O51": [0.22, 9.52, 6.7], "O52": [3.33, 0.41, 8.34], "O53": [7.82, 8.27, 2.91], "O54": [1.02, 1.81, 9.09], "O55": [7.39, 8.74, 5.74], "O56": [11.37, 11.22, -0.68], "O57": [2.59, 8.61, 5.21], "O58": [0.21, 3.27, 5.37], "O59": [2.58, 3.56, 4.01], "O60": [3.15, 2.06, 10.89], "O61": [9.46, 5.46, 8.6], "O62": [4.46, 10.11, 1.01], "O63": [5.26, 8.08, 3.99], "O64": [5.27, 11.62, 7.91], "O65": [11.98, 2.78, 2.06], "O66": [4.09, 4.27, 1.8], "O67": [0.99, 0.32, 6.7], "O68": [3.06, 6.42, 3.59], "O69": [5.6, 0.65, 9.97], "O70": [11.61, 5.08, 0.57], "O71": [0.65, 2.89, 11.63], "O72": [2.58, 10.77, 7.31], "O73": [4.51, 8.89, 7.85], "O74": [4.41, 6.71, 6.28], "O75": [2.59, 2.71, 6.87], "O76": [0.31, 13.44, 3.92], "O77": [5.04, 4.74, 4.51], "O78": [6.9, 11.31, 1.81], "O79": [9.74, 2.93, 11.39], "O80": [2.06, 7.32, 7.94], "O81": [3.62, 10.73, 9.97], "O82": [7.93, 9.41, 8.55], "O83": [9.83, 8.08, 7.01], "O84": [5.72, 8.79, 10.31], "O85": [9.55, 10.11, 1.82], "O86": [4.5, 6.4, 9.18], "O87": [2.08, 5.3, 6.12], "O88": [3.26, 7.99, 11.12], "O89": [7.21, 6.86, 7.81], "O90": [7.19, 5.08, 10.13], "O91": [11.65, 13.74, 0.64], "O92": [10.46, 4.89, 3.18], "O93": [1.53, 11.14, 4.8], "O94": [1.25, 11.67, 1.85], "O95": [-2.0, 0.58, 10.39], "O96": [11.81, 6.82, 5.54], "O97": [8.61, 1.74, 6.73], "O98": [5.07, 1.9, 3.04], "O99": [8.75, 5.49, 1.02], "O100": [12.15, 5.08, 7.77], "O101": [1.73, 12.87, -0.7], "O102": [9.11, 12.6, 0.67], "O103": [3.1, 0.61, 4.83], "O104": [7.48, 6.12, 4.56], "O105": [7.74, 10.5, 11.05], "O106": [5.89, 1.41, 7.34], "O107": [10.54, 7.45, 1.95], "C108": [5.19, 11.58, 1.57]}}, "gap_in_hse06_ev": 5.3, "gap_in_r2scan_ev": 4.03, "levels": [{"charges": "+1/0", "above_valence_edge_in_hse06_ev": 0.8, "below_conduction_edge_in_hse06_ev": 4.5, "above_valence_edge_in_r2scan_ev": 0.11, "notes_on_hse06": ["Here the spin changes on the atoms beside the C, and hardly on the C itself."]}, {"charges": "0/−1", "above_valence_edge_in_hse06_ev": 5.83, "below_conduction_edge_in_hse06_ev": -0.53, "above_valence_edge_in_r2scan_ev": 4.81, "notes_on_hse06": ["Here it lies above the conduction edge, so charge −1 is at best metastable.", "Here the spin changes on the atoms beside the C, and hardly on the C itself."]}, {"charges": "−1/−2", "above_valence_edge_in_hse06_ev": 3.75, "below_conduction_edge_in_hse06_ev": 1.55, "above_valence_edge_in_r2scan_ev": 2.92, "notes_on_hse06": ["Here a carrier lies mainly on the film's atoms beyond the defect's first neighbours at charge −2, in a trap that the film has anyway or that the defect made."]}, {"charges": "0/−2", "above_valence_edge_in_hse06_ev": 4.79, "below_conduction_edge_in_hse06_ev": 0.51, "above_valence_edge_in_r2scan_ev": 3.86, "notes_on_hse06": ["Here a carrier lies mainly on the film's atoms beyond the defect's first neighbours at charge −2, in a trap that the film has anyway or that the defect made."]}], "vertical_levels": [{"from_charge": "+1", "to_charge": "0", "above_valence_edge_in_hse06_ev": 2.33, "below_conduction_edge_in_hse06_ev": 2.97}, {"from_charge": "−1", "to_charge": "0", "above_valence_edge_in_hse06_ev": 1.38, "below_conduction_edge_in_hse06_ev": 3.92}, {"from_charge": "−1", "to_charge": "−2", "above_valence_edge_in_hse06_ev": 5.79, "below_conduction_edge_in_hse06_ev": -0.49, "notes_on_hse06": ["Here it lies within the conduction band."]}], "states_in_hse06": [{"charge": "+1", "unpaired_electrons": 1, "carriers": "on or beside the defect", "lowest_of_the_charges_tried_at_fermi_levels": "below 0.80 eV", "formation_energy_in_r2scan_ev": 2.16, "correction_included_in_hse06_ev": 0.17, "bonds_of_the_added_C": "O at 1.26, O at 1.27, O at 1.28 Å", "atoms_with_most_spin": [{"atom": "O43", "spin": 0.86, "from_the_added_atom_angstrom": 1.3, "bonds": "C at 1.28 Å"}, {"atom": "O62", "spin": 0.1, "from_the_added_atom_angstrom": 1.3, "bonds": "C at 1.26, Ge at 1.91 Å"}], "unpaired_electrons_tried_in_either_method": [1], "starts": {"HSE06": 3, "r²SCAN": 12}, "largest_force_ev_per_angstrom": 0.012, "relaxed_positions_of_atoms_that_moved_over_0.15_angstrom": {"Ge2": [1.26, 11.76, 0.37], "Ge3": [5.48, 3.43, 1.8], "Ge10": [3.7, 1.08, 2.63], "Ge11": [1.43, 1.71, 10.59], "Ge12": [1.63, 12.82, 4.77], "Ge20": [8.52, 10.92, 0.91], "Ge22": [2.1, 1.25, 7.6], "Ge23": [4.42, 1.3, 11.57], "Ge27": [5.01, 0.22, 8.71], "Ge33": [0.71, 13.99, 2.28], "O37": [2.27, 1.83, 1.93], "O39": [-1.5, 2.79, 9.0], "O41": [6.83, 4.33, 2.42], "O43": [4.89, 10.69, 2.51], "O45": [4.36, 13.28, 1.18], "O46": [5.91, 2.61, 0.34], "O47": [2.25, 10.32, 0.41], "O54": [1.07, 1.84, 8.88], "O56": [11.57, 11.28, -0.44], "O59": [2.53, 3.73, 3.96], "O61": [9.42, 5.31, 8.66], "O62": [5.21, 10.58, 0.36], "O64": [5.28, 11.57, 8.22], "O66": [4.13, 4.57, 1.75], "O67": [1.34, 0.2, 6.46], "O69": [5.32, 0.36, 10.42], "O71": [0.49, 2.96, 11.39], "O72": [2.76, 10.91, 7.01], "O75": [2.72, 2.56, 6.62], "O76": [0.39, 13.77, 3.98], "O78": [6.88, 11.08, 1.77], "O80": [1.97, 7.27, 8.05], "O81": [3.14, 10.62, 9.79], "O86": [4.35, 6.46, 9.32], "O87": [2.11, 5.23, 6.3], "O88": [3.41, 8.15, 11.47], "O91": [11.51, 13.93, 0.52], "O93": [1.42, 11.11, 4.61], "O94": [1.36, 12.33, 2.0], "O95": [-2.15, 0.47, 10.4], "O97": [8.43, 1.67, 6.68], "O98": [4.95, 2.25, 3.0], "O101": [1.7, 13.0, -0.78], "O103": [3.29, 0.24, 4.11], "O106": [5.76, 1.37, 7.66], "C108": [5.68, 10.79, 1.5]}}, {"charge": "0", "unpaired_electrons": 0, "lowest_of_the_charges_tried_at_fermi_levels": "above 0.80 eV and below 4.79 eV", "formation_energy_in_r2scan_ev": 2.27, "bonds_of_the_added_C": "O at 1.19, O at 1.33, O at 1.35 Å", "unpaired_electrons_tried_in_either_method": [0], "starts": {"HSE06": 1, "r²SCAN": 13}, "largest_force_ev_per_angstrom": 0.041, "relaxed_positions_of_atoms_that_moved_over_0.15_angstrom": {"Ge2": [1.3, 11.75, 0.37], "Ge3": [5.47, 3.44, 1.8], "Ge10": [3.69, 1.07, 2.61], "Ge11": [1.43, 1.72, 10.58], "Ge12": [1.62, 12.83, 4.76], "Ge14": [3.35, 9.97, 11.42], "Ge15": [3.65, 4.94, 3.4], "Ge16": [11.64, 3.33, 0.26], "Ge22": [2.09, 1.27, 7.59], "Ge23": [4.41, 1.33, 11.55], "Ge27": [5.0, 0.23, 8.68], "Ge33": [0.7, 13.98, 2.26], "O37": [2.25, 1.84, 1.94], "O39": [-1.51, 2.78, 8.99], "O41": [6.83, 4.33, 2.42], "O43": [4.84, 10.64, 2.5], "O45": [4.33, 13.3, 1.14], "O46": [5.89, 2.64, 0.33], "O47": [2.29, 10.34, 0.38], "O54": [1.06, 1.85, 8.87], "O56": [11.61, 11.28, -0.45], "O59": [2.51, 3.75, 3.95], "O60": [3.08, 2.19, 10.82], "O61": [9.43, 5.31, 8.65], "O62": [5.35, 10.62, 0.31], "O64": [5.27, 11.59, 8.19], "O66": [4.12, 4.59, 1.76], "O67": [1.32, 0.22, 6.44], "O68": [3.03, 6.54, 3.67], "O69": [5.32, 0.41, 10.39], "O71": [0.47, 2.97, 11.38], "O72": [2.73, 10.93, 7.06], "O75": [2.72, 2.57, 6.61], "O76": [0.37, 13.76, 3.96], "O78": [6.9, 11.13, 1.83], "O79": [9.64, 2.99, 11.28], "O80": [1.96, 7.27, 8.05], "O81": [3.19, 10.64, 9.83], "O84": [5.78, 8.78, 10.17], "O86": [4.34, 6.49, 9.33], "O87": [2.1, 5.23, 6.3], "O88": [3.45, 8.22, 11.46], "O91": [11.51, 13.93, 0.51], "O93": [1.41, 11.12, 4.62], "O94": [1.36, 12.33, 1.99], "O95": [-2.12, 0.45, 10.41], "O97": [8.43, 1.67, 6.67], "O98": [4.93, 2.24, 2.99], "O101": [1.71, 13.02, -0.78], "O103": [3.27, 0.28, 4.11], "O106": [5.76, 1.39, 7.64], "C108": [5.62, 10.77, 1.61]}}, {"charge": "−1", "unpaired_electrons": 1, "carriers": "on or beside the defect", "formation_energy_in_r2scan_ev": 7.08, "correction_included_in_hse06_ev": 0.31, "bonds_of_the_added_C": "O at 1.21, O at 1.32, O at 1.33 Å", "atoms_with_most_spin": [{"atom": "Ge20", "spin": 0.59, "from_the_added_atom_angstrom": 2.7, "bonds": "O at 1.77, O at 1.79, O at 1.88 Å"}, {"atom": "O85", "spin": 0.13, "from_the_added_atom_angstrom": 4.0, "bonds": "Ge at 1.74, Ge at 1.79 Å"}], "unpaired_electrons_tried_in_either_method": [1], "starts": {"HSE06": 2, "r²SCAN": 17}, "largest_force_ev_per_angstrom": 0.029, "relaxed_positions_of_atoms_that_moved_over_0.15_angstrom": {"Ge1": [7.13, 2.33, 7.78], "Ge2": [1.07, 11.82, 0.11], "Ge3": [5.41, 3.46, 1.77], "Ge4": [3.76, 7.31, 8.0], "Ge5": [9.71, 8.47, 2.71], "Ge6": [8.34, 8.16, 7.2], "Ge7": [3.96, 7.56, 4.97], "Ge9": [1.01, 5.98, 7.31], "Ge10": [3.67, 1.04, 2.53], "Ge11": [1.29, 1.77, 10.42], "Ge12": [1.62, 12.74, 4.67], "Ge13": [7.77, 9.22, 10.07], "Ge14": [3.28, 10.12, 11.52], "Ge15": [3.66, 5.03, 3.43], "Ge16": [11.56, 2.98, 0.22], "Ge18": [9.92, 11.95, -0.67], "Ge19": [7.51, 6.38, 11.43], "Ge20": [8.42, 11.24, 1.86], "Ge21": [5.02, 7.72, 10.7], "Ge22": [2.05, 1.21, 7.47], "Ge23": [4.3, 1.41, 11.43], "Ge24": [10.41, 5.58, 1.58], "Ge25": [11.18, 8.16, 5.71], "Ge26": [3.93, 10.6, 8.38], "Ge27": [4.95, 0.3, 8.6], "Ge28": [9.3, 1.91, 9.85], "Ge33": [0.63, 13.93, 2.16], "Ge34": [10.5, 4.14, 7.88], "Ge35": [7.1, 7.77, 4.37], "O36": [7.63, 2.12, 9.42], "O37": [2.21, 1.82, 1.98], "O38": [5.91, 6.88, 11.95], "O39": [-1.63, 2.61, 9.05], "O40": [10.45, 8.75, 4.27], "O43": [5.84, 11.55, 2.79], "O45": [4.27, 13.36, 1.0], "O46": [5.75, 2.74, 0.25], "O47": [2.06, 10.37, 0.01], "O48": [9.84, 4.06, 6.25], "O49": [8.42, 7.77, 10.82], "O53": [7.98, 8.19, 2.93], "O54": [1.01, 1.92, 8.67], "O55": [7.64, 8.74, 5.71], "O57": [2.83, 8.76, 5.44], "O59": [2.46, 3.88, 3.91], "O60": [2.96, 2.22, 10.68], "O61": [9.46, 5.21, 8.75], "O62": [4.61, 10.58, 1.24], "O63": [5.41, 8.09, 4.13], "O65": [11.79, 2.67, 2.09], "O66": [4.13, 4.68, 1.79], "O67": [1.3, 0.11, 6.36], "O68": [3.09, 6.63, 3.77], "O69": [5.29, 0.54, 10.3], "O70": [11.54, 4.78, 0.54], "O71": [0.38, 3.06, 11.17], "O73": [4.34, 8.96, 8.08], "O74": [4.41, 6.77, 6.48], "O75": [2.76, 2.38, 6.37], "O78": [6.84, 10.66, 1.02], "O79": [9.48, 2.88, 11.28], "O80": [2.02, 7.14, 8.17], "O81": [3.66, 10.99, 10.06], "O82": [8.24, 9.4, 8.4], "O83": [10.02, 7.81, 6.95], "O84": [6.03, 9.07, 10.2], "O85": [9.66, 9.95, 1.8], "O86": [4.55, 6.63, 9.41], "O87": [2.22, 5.04, 6.5], "O88": [3.55, 8.41, 11.33], "O89": [7.38, 6.82, 7.74], "O90": [7.1, 5.28, 10.14], "O91": [11.63, 14.11, 0.29], "O93": [1.51, 11.01, 4.66], "O94": [1.24, 12.28, 1.77], "O95": [-2.46, 0.25, 10.34], "O96": [12.07, 6.67, 5.59], "O97": [8.35, 1.64, 6.71], "O98": [4.88, 2.24, 2.94], "O100": [12.07, 4.89, 7.9], "O101": [1.58, 13.04, -1.04], "O102": [9.21, 12.47, 0.86], "O103": [3.26, 0.15, 3.99], "O105": [8.28, 10.71, 10.74], "O106": [5.64, 1.5, 7.55], "O107": [10.68, 7.29, 1.89], "C108": [5.78, 10.97, 1.73]}}, {"charge": "−2", "unpaired_electrons": 0, "carriers": "some trapped elsewhere in the film", "lowest_of_the_charges_tried_at_fermi_levels": "above 4.79 eV", "formation_energy_in_r2scan_ev": 10.0, "correction_included_in_hse06_ev": 1.12, "bonds_of_the_added_C": "O at 1.21, O at 1.31, O at 1.35 Å", "trapped_pairs": [{"what": "a pair of electrons", "mainly_on": [{"atom": "Ge20", "share": 0.36, "from_the_added_atom_angstrom": 4.2, "bonds": "O at 1.79, O at 1.83 Å"}, {"atom": "O78", "share": 0.22, "from_the_added_atom_angstrom": 1.2, "bonds": "C at 1.21 Å"}, {"atom": "O85", "share": 0.14, "from_the_added_atom_angstrom": 5.2, "bonds": "Ge at 1.73, Ge at 1.83 Å"}]}], "unpaired_electrons_tried_in_either_method": [0, 2], "starts": {"HSE06": 2, "r²SCAN": 31}, "largest_force_ev_per_angstrom": 0.013, "relaxed_positions_of_atoms_that_moved_over_0.15_angstrom": {"Ge1": [7.14, 2.41, 7.75], "Ge2": [0.79, 11.62, -0.22], "Ge3": [5.42, 3.27, 1.78], "Ge4": [3.75, 7.31, 8.0], "Ge5": [9.79, 8.47, 2.73], "Ge6": [8.31, 8.25, 7.23], "Ge7": [4.0, 7.5, 4.97], "Ge9": [0.99, 5.95, 7.33], "Ge10": [3.89, 0.59, 2.52], "Ge11": [1.27, 1.71, 10.44], "Ge12": [1.58, 12.78, 4.71], "Ge13": [7.61, 9.29, 10.1], "Ge14": [2.96, 10.07, 11.38], "Ge16": [11.62, 2.91, 0.3], "Ge18": [9.7, 11.94, -0.68], "Ge19": [7.46, 6.43, 11.44], "Ge20": [8.96, 11.46, 2.38], "Ge21": [4.91, 7.73, 10.77], "Ge22": [1.98, 1.22, 7.48], "Ge23": [4.36, 1.45, 11.29], "Ge24": [10.4, 5.54, 1.58], "Ge25": [11.17, 8.19, 5.8], "Ge26": [3.92, 10.61, 8.35], "Ge28": [9.21, 1.99, 9.95], "Ge33": [0.69, 13.52, 2.01], "Ge34": [10.53, 4.1, 7.94], "Ge35": [7.15, 7.74, 4.33], "O36": [7.61, 2.41, 9.42], "O37": [2.35, 1.19, 1.82], "O38": [5.84, 6.88, 11.97], "O39": [-1.62, 2.62, 9.2], "O40": [10.43, 8.71, 4.34], "O43": [4.66, 11.96, 2.8], "O45": [4.49, 13.34, 0.78], "O46": [5.74, 2.81, 0.15], "O47": [1.7, 10.17, -0.59], "O48": [9.93, 4.0, 6.3], "O49": [8.33, 7.86, 10.85], "O50": [9.89, 2.13, 4.17], "O51": [0.37, 9.41, 6.71], "O53": [8.05, 8.18, 2.91], "O54": [0.94, 1.88, 8.7], "O55": [7.66, 8.72, 5.69], "O56": [11.17, 11.14, -1.16], "O57": [2.84, 8.72, 5.36], "O59": [2.51, 3.78, 3.92], "O60": [2.95, 2.16, 10.55], "O61": [9.46, 5.23, 8.73], "O62": [3.68, 10.81, 1.2], "O63": [5.44, 8.04, 4.14], "O66": [4.17, 4.54, 1.82], "O67": [1.12, 0.22, 6.35], "O68": [3.15, 6.54, 3.77], "O69": [5.38, 0.68, 10.09], "O70": [11.53, 4.76, 0.54], "O71": [0.44, 3.02, 11.26], "O73": [4.3, 8.96, 8.0], "O74": [4.41, 6.74, 6.49], "O75": [2.74, 2.46, 6.51], "O76": [0.26, 13.31, 3.7], "O78": [5.89, 10.58, 1.54], "O79": [9.49, 2.85, 11.42], "O80": [2.0, 7.12, 8.16], "O81": [3.64, 10.94, 10.04], "O82": [8.08, 9.47, 8.43], "O83": [10.02, 8.02, 7.09], "O84": [5.89, 9.07, 10.21], "O85": [9.87, 9.96, 1.86], "O86": [4.48, 6.65, 9.44], "O87": [2.16, 5.09, 6.39], "O88": [3.43, 8.39, 11.39], "O89": [7.39, 6.86, 7.74], "O90": [7.09, 5.35, 10.13], "O91": [11.64, 14.05, 0.29], "O92": [10.32, 4.7, 3.13], "O93": [1.54, 11.03, 4.67], "O94": [0.85, 11.83, 1.5], "O95": [-2.81, 0.31, 10.4], "O96": [11.93, 6.62, 5.7], "O97": [8.41, 1.67, 6.78], "O98": [4.94, 2.0, 2.88], "O100": [12.11, 4.84, 7.95], "O101": [1.49, 12.97, -1.1], "O102": [9.4, 12.44, 0.95], "O103": [3.17, 0.41, 4.22], "O105": [7.95, 10.81, 10.82], "O106": [5.71, 1.51, 7.41], "O107": [10.74, 7.22, 1.96], "C108": [4.85, 11.11, 1.82]}}]}